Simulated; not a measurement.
{"formula": "NiTi4S8", "space_group": "R-3m", "property": "plasma frequency and Fermi velocity", "method": {"name": "r²SCAN", "program": "The DFT code and BoltzTraP2 26.3.1", "known_error": "In our tests on 28 metals, its plasma frequencies missed the measured ones by 13% in the median and were mostly too high, most of all in the magnets Fe and FeSn, at 1.7 and 2.6 times the measured."}, "notes": ["BoltzTraP2 interpolated the bands from 264 irreducible k-points. The sums over the Fermi surface are at 300 K, without spin–orbit coupling. The plasma frequency is Drude's, unscreened. All electrons are taken to have one mean free path λ, which isn't calculated. Correlations that make electrons heavier are left out.", "These are the figures of the magnetic order that is given, and can change much with that order.", "The remaining notes are on the crystal's structure and ground state.", "Without a U, r²SCAN can turn an insulating sulfide or selenide with moments into a metal, as r²SCAN did GaV₄S₈ in our tests, though most such metals had no gap in HSE06 either.", "r²SCAN can give a metal moments that are too large, or that the real one lacks, and can choose the wrong order."], "caution": "The crystal's structure or ground state is in some doubt; see the notes after the results.", "values": {"plasma_frequency_eV": 1.89, "rms_fermi_velocity_1e5_m_per_s": 2.35, "resistivity_times_mean_free_path_1e-16_ohm_m2": 35.3, "lowest_plasma_frequency_eV": 1.26, "highest_plasma_frequency_eV": 2.14, "resistivity_times_mean_free_path_along_best_axis_1e-16_ohm_m2": 28.2, "resistivity_times_mean_free_path_along_worst_axis_1e-16_ohm_m2": 70.3, "spin_polarisation_of_current_percent": -43}, "structure": {"cell": {"a": 6.831, "c": 17.797}, "sites": [["Ni", "3a", 0, 0, 0], ["Ti", "3b", 0, 0, 0.5], ["Ti", "9d", 0.5, 0, 0.5], ["S", "6c", 0, 0, 0.2456], ["S", "18h", 0.1642, 0.8358, 0.0854]], "relaxed_in": "r²SCAN", "starting_structure": "a calculated one from the Alexandria database"}, "ground_state": {"method": "r²SCAN", "program": "dft", "energy_above_hull_meV_per_atom": 67, "magnetic_order": "ferrimagnetic", "kind_of_order_is_decided_in_this_method": false}, "notes_on_the_results": {"notes": ["The plasma frequency is 2.14 eV in the ab plane and 1.26 along c, with a root mean square of 1.89.", "The resistivity times λ is 28.2 × 10⁻¹⁶ Ω m² in the ab plane and 70.3 along c, with a harmonic mean of 35.3.", "The mean plasma frequency is 1.01 eV for the majority spin and 1.60 eV for the minority spin, which add in squares. In these sums the two spins have 0.12 and 0.33 states per eV and atom, with root-mean-square velocities of 2.44 and 2.32 × 10⁵ m/s. With one relaxation time, the current's spin polarisation is 43%, in favour of the minority spin.", "The remaining notes are on the crystal's structure and ground state.", "The crystal lies 67 meV per atom above another structure of this formula, one from the Materials Project in space group C2/m.", "The magnetic order is undecided, since the lowest states are too close to rank with confidence."]}, "run_times": {"this_property": ["r²SCAN single point with band energies, 8 runs (13 atoms, 432 k-points, spin-polarised): from 20 s (bands at 264 k-points) to 82 s (bands at 320 k-points) on 16 vCPUs, summing to 6.9 min.", "BoltzTraP2, band interpolation and Boltzmann transport, 3 runs (13 atoms, 12 bands): from 3 s (44 irreducible k-points) to 4 s (264 irreducible k-points) on 4 vCPUs (Intel Xeon), summing to 11 s.", "Together these used 1.8 vCPU-hours."]}}